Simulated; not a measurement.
{"formula": "Zr2VFe3", "space_group": "R-3m", "property": "surface energy and work function", "of": {"face": "(0 1 -1 2)", "termination": "half a plane of VFe, with Zr at 0.89 Å beneath it as cut"}, "method": {"name": "r²SCAN on a slab", "program": "dft", "known_error": "In our r²SCAN tests on four faces of Fe and Ni, work functions were 0.25 to 1.0 eV too low, and Fe's mean surface energy matched measurement; other magnets' are untested."}, "notes": ["The slab was started in the crystal's magnetic order, and no other was tried at the face.", "The surface stress is rough: in our test on one face of a metal, it went from 0.8 to 1.9 N/m with the mesh and the thickness.", "The moments are sizes, for each element's outermost atoms, however deep those lie. Each is within a sphere whose radius is about 0.4 of its atom's shortest bond, so a change in that bond at the face changes the value by that alone.", "The cut leaves half of one plane on each side, and a face that ends in a whole plane can have very different values.", "The slab is bare and stoichiometric. A learned potential (PET-OMat) chose its cut and starting positions, from which r²SCAN relaxed it. A reconstruction may have been missed, and no other thickness was tried.", "The remaining notes are on the crystal's structure and ground state.", "r²SCAN puts the magnetic metals Cr, Fe and Co too low in energy beside many of their compounds, so one that has been made can seem unstable, most of all where that element is among its competing phases.", "r²SCAN can give a metal moments that are too large, or that the real one lacks, and can choose the wrong order."], "values": {"surface_energy_J_per_m2": 2.4, "work_function_eV": 3.78, "tensile_surface_stress_averaged_over_directions_N_per_m": 1.9, "outer_atoms_move_out_from_slab_middle_A": {"Fe": -0.33, "V": -0.07}, "moment_within_spheres_of_topmost_atoms_μB": {"Fe": 2.54, "V": 2.1, "Zr": 0.48}, "their_moment_within_spheres_in_the_crystal_μB": {"Fe": 2.44, "V": 1.37, "Zr": 0.41}}, "structure": {"cell": {"a": 5.097, "c": 12.295}, "sites": [["Zr", "6c", 0, 0, 0.3753], ["V", "3a", 0, 0, 0], ["Fe", "9d", 0.5, 0, 0.5]], "relaxed_in": "r²SCAN", "starting_structure": "a guess, made by putting other elements into another crystal's structure, and relaxing or resizing it with learned potentials", "slab": {"atoms": 36, "thickness_A": 10.8, "surface_cell": {"a": 5.05, "b": 10.19, "gamma": 90.0}}}, "ground_state": {"method": "r²SCAN", "program": "dft", "energy_above_hull_meV_per_atom": 5, "magnetic_order": "ferrimagnetic"}, "notes_on_the_results": {"notes": ["The cut breaks 27.2 Zr–Fe (2.96 to 2.97 Å), 11.7 Zr–V (2.99 Å), 7.8 Fe–Fe (2.55 Å), 7.8 V–Fe (2.52 Å) and 7.8 Zr–Zr (3.07 to 3.12 Å) bonds per nm², for the two new faces together.", "Another cut of this face gives 2.44 J/m², as the mean of its two sides."]}, "run_times": {"this_property": ["The learned potential PET-OMat, first guess at the structure, which DFT may not use (6 atoms): 9 s on 4 vCPUs (AMD EPYC).", "The learned potential PET-OMat, screening and relaxations of candidate slabs, 4 runs (at most 96 atoms): from 33 s (1 face) to 3.3 min (12 faces) on 16 vCPUs, summing to 5.6 min.", "r²SCAN relaxation in a fixed cell, 5 runs (spin-polarised, cell with vacuum): from 33 s (18 atoms, 64 k-points, 6 steps) to 5.3 min (36 atoms, 32 k-points, 7 steps) on 16 vCPUs, summing to 12 min.", "r²SCAN single point, 10 runs (spin-polarised): from 33 s (6 atoms, 1,936 k-points) to 5.4 min (36 atoms, 66 k-points, cell with vacuum) on 16 vCPUs, summing to 18 min.", "Together these used 9.4 vCPU-hours.", "These runs were for 5 cuts of its faces together."]}}